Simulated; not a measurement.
{"formula": "CaPd2Zn3", "space_group": "P6/mmm", "property": "plasma frequency and Fermi velocity", "method": {"name": "r²SCAN", "program": "The DFT code and BoltzTraP2 26.3.1", "known_error": "In our tests on 28 metals, its plasma frequencies missed the measured ones by 13% in the median and were mostly too high, most of all in the magnets Fe and FeSn, at 1.7 and 2.6 times the measured."}, "notes": ["BoltzTraP2 interpolated the bands from 171 irreducible k-points. The sums over the Fermi surface are at 300 K, without spin–orbit coupling. The plasma frequency is Drude's, unscreened. All electrons are taken to have one mean free path λ, which isn't calculated. Correlations that make electrons heavier are left out."], "structure": {"cell": {"a": 5.334, "c": 4.207}, "sites": [["Ca", "1a", 0, 0, 0], ["Pd", "2c", "1/3", "2/3", 0], ["Zn", "3g", 0.5, 0, 0.5]], "relaxed_in": "r²SCAN", "starting_structure": "a calculated one from the Open Quantum Materials Database"}, "values": {"plasma_frequency_eV": 5.98, "rms_fermi_velocity_1e5_m_per_s": 7.77, "resistivity_times_mean_free_path_1e-16_ohm_m2": 11.4, "lowest_plasma_frequency_eV": 5.1, "highest_plasma_frequency_eV": 7.44, "resistivity_times_mean_free_path_along_best_axis_1e-16_ohm_m2": 8.45, "resistivity_times_mean_free_path_along_worst_axis_1e-16_ohm_m2": 13.8}, "ground_state": {"method": "r²SCAN", "program": "dft", "energy_above_hull_meV_per_atom": 0, "magnetic_order": "none"}, "notes_on_the_results": {"notes": ["The plasma frequency is 5.10 eV in the ab plane and 7.44 along c, with a root mean square of 5.98. On their own k-mesh, these sums have 0.39 states per eV and atom at the Fermi level.", "The resistivity times λ is 13.8 × 10⁻¹⁶ Ω m² in the ab plane and 8.45 along c, with a harmonic mean of 11.4."]}, "run_times": {"this_property": ["r²SCAN single point with band energies, 3 runs (6 atoms, 640 k-points): from 13 s (bands at 72 k-points) to 27 s (bands at 320 k-points) on 4 vCPUs (AMD EPYC), summing to 55 s.", "BoltzTraP2, band interpolation and Boltzmann transport, 2 runs (6 atoms, 4 bands): 17 s (72 irreducible k-points) and 18 s (171 irreducible k-points) on 4 vCPUs (AMD EPYC).", "Together these used 6.0 vCPU-minutes."]}}